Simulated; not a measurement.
{"formula": "YScIn2O6", "space_group": "R3", "property": "band gap", "method": {"name": "HSE06, without phonons or spin–orbit coupling, but for the values that name the coupling", "program": "dft", "known_error": "In our tests on crystals other than halides to which it gave 4 to 6 eV, HSE06 missed 14 measured band gaps by 0.4 eV on average, nearly always too narrow, and 28 edges of absorption by as much, either way."}, "notes": ["Coordinates of k are in the reciprocal axes of the conventional cell."], "structure": {"cell": {"a": 5.528, "c": 14.673}, "sites": [["Y", "3a", 0, 0, 0], ["Sc", "3a", 0, 0, 0.493], ["In", "3a", 0, 0, 0.281], ["In", "3a", 0, 0, 0.7845], ["O", "9b", 0.0136, 0.7191, 0.391], ["O", "9b", 0.0309, 0.3575, 0.5541]], "relaxed_in": "r²SCAN", "starting_structure": "a calculated one from the Alexandria database"}, "values": {"band_gap_eV": 4.32, "gap_type": "direct", "valence_top_at": "Γ", "conduction_bottom_at": "Γ", "least_direct_gap_eV": 4.32, "band_gap_with_spin_orbit_eV": 4.31}, "ground_state": {"method": "r²SCAN", "program": "dft", "energy_above_hull_meV_per_atom": 58, "band_gap_eV": 3.38, "magnetic_order": "none"}, "notes_on_the_results": {"notes": ["The valence bands are as high at a point near k = (0.33, 0.31, 0.11), to within 0.01 eV.", "The gap with spin–orbit coupling is HSE06's, less the 0.01 eV that the coupling takes from the gap in r²SCAN on this structure."]}, "run_times": {"this_property": ["HSE06 single point with band energies (10 atoms, 50 k-points, bands at 3 k-points): 15 s on 16 vCPUs (AMD EPYC).", "r²SCAN+SOC single point with band energies (10 atoms, 4×4×4 k-mesh, with a search for the band edges over many further k-points): 12 s on 16 vCPUs (AMD EPYC).", "Together these used 7.2 vCPU-minutes.", "Of these, the runs added for a study of the band edges with spin–orbit coupling (methods run: r²SCAN+SOC) used 3.2 vCPU-minutes.", "A calculation may also rest on runs that weren't added for it."]}}